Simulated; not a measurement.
{"property": "XPS core-level shifts at a defect", "host": "zinc-blende InP", "formula": "InP", "space_group": "F-43m", "defect": "N on a site of P", "symbol": "N_P(0)", "charge": 0, "series": ["Core-level shifts of the host's atoms around a guest on a site of P in zinc-blende InP"], "method": "Every value is calculated by DFT, and not measured, in the plane-wave PAW program VASP 6.6.1. The cell has 216 sites, on a lattice from r²SCAN in our DFT code, with one mean-value k-point, a cutoff of 410 eV and the PAW files In, N and P_GW. The In that gets a hole has In_d instead, whose d shell is in the valence, both with the hole and without, but not in the relaxation or the table of atoms. The start is the lowest state of this charge in an earlier search of many sites, shapes and spins, in r²SCAN and HSE06. Its relaxation is in the meta-GGA r²SCAN, as a closed shell. That state's bonds, charges and core levels are used to choose at most three atoms, within 5.5 Å of the defect. On that structure, r²SCAN, the screened hybrid HSE06 and the GGA PBEsol give each one's binding energy as the difference of two total energies (ΔSCF), without and with a whole core hole. Its electron leaves the cell, the valence electrons relax, and the atoms and the other core electrons are held. The hole has no spin, and there is no spin–orbit coupling. Such an energy holds a constant of the PAW file, so only its shift is given, from a reference in the same supercell. Our own code aligns each cell with the perfect one by its far atoms' core levels, and takes out the potential of a charged defect's images, as Kumagai and Oba's point charges (Phys. Rev. B 89, 195205) in the crystal's calculated static permittivity. Bader charges are from critic2, with the smooth valence density summed in the whole density's basins, so they can differ from all-electron ones. The warm-ups start from neutral atoms' density, which in a charged cell draws a harmless warning from VASP's mixer (BRMIX).", "definitions": "A positive shift is to a higher binding energy. It's that between two peaks of one sample, with one Fermi level, in the limit of few defects. A defect that moves the Fermi level also moves all the peaks together, which isn't counted. A charged defect's own potential is counted, with no screening by free carriers or by a nearby defect of the other sign. The initial-state part is from the Kohn–Sham core level in the ground state, and the screening part is the rest, which is negative where the electrons screen the hole better than at the reference. The final state is the one that an SCF with a closed shell reached, and there are no satellites, widths or intensities. Few atoms lie beside a dilute defect, so a shift doesn't show that its peak could be seen. A small v is a vacancy.", "lab_check": "This method missed its lab check, whose mark was a mean miss of 25%. On 36 shifts of a host's atom with one or two known bonds changed, r²SCAN's mean miss was 0.63 eV, or 56% of the measured shifts' mean size (59% in HSE06 and 52% in PBEsol). Of the 34 that were measured at 0.3 eV or more, it gave 33 the right sign and 1 almost no shift, but it gave the smaller shift of Si–H in silicon the wrong sign. All are lines of O, C, Si, Ge or As, so no metal's line was checked, and none was measured at a lone defect in a bulk crystal. They are of the same bond at a surface, at an interface or in a film, where its strain, screening and charge differ. Our shift was too large in 13 of the 14 where our defect was charged (mostly O–H), and too small in 15 of the 22 where it was neutral. On 6 shifts between two forms of a guest, mostly in heavily doped or implanted samples, r²SCAN's mean miss was 2.55 eV (89%), with every sign right. Most of that miss is from two shifts in SiO₂ between forms of opposite charge, which it made about 2.5 times too large.", "known_error": "In our tests in r²SCAN, a cell about twice as large moved 35 shifts at 16 charged defects by a mean 0.02 eV (1.5% of their mean size) and at most 0.08, and 12 shifts at 6 neutral ones by a mean 0.04 eV (6%) and at most 0.15, at a deep defect in silicon. A cutoff of 600 eV with harder PAW files for the light elements moved 20 shifts by a mean 0.01 eV (0.7%). Like atoms' core levels in the perfect cells differ by up to 0.04 eV, and mostly by under 0.01, so a shift of under 0.1 eV means little. Searching 61 defects again, with three times the random moves, found a lower state at 7 of their 183 stable charges (4%).", "notes": ["N's own line isn't given, as this defect is the reference for N's other forms in this crystal.", "With one k-point, atoms that should be alike beside a deep defect in silicon can differ in their places and shifts, and the most shifted of them is the one given. This host's narrow gap probably gives it the same error.", "In our tests on a few gas molecules, the frozen core of this PAW file for P made P 2p shifts about 8% larger than all-electron ΔSCF's in PySCF."], "lines": [{"line": "In 3d", "atom": "In3", "which": "the In whose bonds the defect changes most, or one of several such, which is on or near a site of its own, 2.2 Å from the nearest part of the defect", "neighbours_in_r²SCAN": "1 N at 2.25 Å and 3 P at 2.59 Å", "Bader_charge_in_r²SCAN_e": 0.96, "against": "the line of In in the perfect crystal", "shift_eV": {"r²SCAN": 0.13, "HSE06": 0.15, "PBEsol": 0.11}, "agreement_between_methods": "The three methods agree on the sign. They span 0.04 eV, or 31% of their mean size.", "parts_in_r²SCAN_eV": {"initial_state": 0.05, "screening": 0.08}, "alignment_and_images_included_in_r²SCAN_eV": -0.03, "reference_sites_in_r²SCAN": [{"neighbours": "4 P at 2.56 Å", "Bader_charge_e": 0.82}]}, {"line": "P 2p", "atom": "P12", "which": "of the P at and around the defect, the one with the largest initial-state shift, which is on or near a site of its own, 4.1 Å from the nearest part of the defect", "neighbours_in_r²SCAN": "4 In at 2.55 to 2.59 Å", "Bader_charge_in_r²SCAN_e": -0.83, "against": "the line of P in the perfect crystal", "shift_eV": {"r²SCAN": -0.01, "HSE06": -0.01, "PBEsol": -0.01}, "agreement_between_methods": "The three methods agree that it's within 0.1 eV of zero. They span 0.00 eV.", "parts_in_r²SCAN_eV": {"initial_state": 0.0, "screening": -0.01}, "alignment_and_images_included_in_r²SCAN_eV": -0.03, "reference_sites_in_r²SCAN": [{"neighbours": "4 In at 2.56 Å", "Bader_charge_e": -0.82}]}], "structure_in_r²SCAN": {"shape": "One N lies on a 4-fold site of P, with 4 In at 2.25 Å.", "largest_force_eV_per_Å": 0.01, "triplet_above_the_closed_shell_at_this_structure_and_k_point_eV": 1.52, "primitive_cell_Å": ["2.9534 -2.9534 0.0000", "-2.9534 0.0000 -2.9533", "2.9534 2.9534 0.0000"], "supercell_matrix": [[-3, -6, -3], [-3, 0, 3], [-3, 0, -3]], "nearest_image_Å": 17.7}, "run_times": ["r²SCAN relaxation in VASP, with core levels and a triplet's single point (216 atoms): 1,974 s on 16 vCPUs (AMD EPYC).", "r²SCAN relaxation of the perfect cell in VASP, with core levels (216 atoms): 463 s on 16 vCPUs (Intel Xeon).", "r²SCAN single point in VASP, and its Bader charges in critic2, 2 runs (216 atoms): 436 to 864 s each on 16 vCPUs (AMD EPYC, Intel Xeon).", "r²SCAN single points without a core hole and with each, in VASP, from a semilocal warm-up, 4 runs (216 atoms): 1,508 to 2,132 s each on 16 vCPUs (AMD EPYC).", "HSE06 single point without a core hole, in VASP, from a semilocal warm-up, 4 runs (216 atoms): 1,694 to 3,134 s each on 16 vCPUs (AMD EPYC, Intel Xeon).", "HSE06 single point with a core hole, in VASP, from a semilocal warm-up, 4 runs (216 atoms): 1,971 to 3,546 s each on 16 vCPUs (AMD EPYC, Intel Xeon).", "PBEsol single points without a core hole and with each, in VASP, from a semilocal warm-up, 4 runs (216 atoms): 555 to 1,001 s each on 16 vCPUs (AMD EPYC).", "PBEsol single point without a core hole, in VASP, from a semilocal warm-up (216 atoms): 196 s on 16 vCPUs (Intel Xeon)."]}